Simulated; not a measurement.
{"formula": "HoN", "space_group": "Fm-3m", "property": "relaxed structure and ground state", "method": {"name": "rev-vdW-DF2", "program": "VASP 6.6.1", "in_general": "The crystal is relaxed with density functional theory in VASP, a plane-wave PAW code, using rev-vdW-DF2, a nonlocal van der Waals functional, with spin. DFT starts from a learned potential's guess (PET-MAD or PET-OMat) where that lies near the starting structure, and from the starting structure too where the guess goes far. A few collinear magnetic orders are tried wherever a moment survives, and the relaxation keeps the starting symmetry unless such an order lowers it. All this is at 0 K, for perfectly ordered crystals, without zero-point energy, spin–orbit coupling or a Hubbard U. VASP gives the energies, forces and stresses, and our own optimiser moves the atoms and the cell, with the stress corrected for the finite cutoff.", "caveats": ["Holding 4f in the core can leave false steps in formation energy against La and Lu, which keep it in the valence. We haven't measured them in rev-vdW-DF2. A frozen 4f shell overstates the lanthanides' contraction. In our r²SCAN tests against measured cells, insulators' volumes were typically 2% too large with Pr or Nd and 1 to 2% too small with Dy to Tm, against 0.5% too large with Y, La or Lu.", "Our PAW files hold the 4f electrons of Ho in the core, as those of a trivalent ion, so its 4f moments and levels are left out unless a method treats that shell by name."]}, "notes": ["Ho is calculated as trivalent, with its 4f electrons held in the core, so their moment and levels are left out.", "Holding 4f in the core can leave false steps in formation energy against La and Lu, which keep it in the valence. We haven't measured them in rev-vdW-DF2. A frozen 4f shell overstates the lanthanides' contraction. In our r²SCAN tests against measured cells, insulators' volumes were typically 2% too large with Pr or Nd and 1 to 2% too small with Dy to Tm, against 0.5% too large with Y, La or Lu."], "values": {"volume_Å3_per_atom": 14.25, "density_g_per_cm3": 10.42, "formation_energy_eV_per_atom": -1.938, "band_gap_eV": 0.0, "magnetic_order_without_4f_moments": "none"}, "structure": {"cell": {"a": 4.849}, "sites": [["Ho", "4a", 0, 0, 0], ["N", "4b", 0.5, 0.5, 0.5]], "relaxed_in": "rev-vdW-DF2", "starting_structure": "a measured one from the Crystallography Open Database", "before_relaxation": {"space_group": "Fm-3m", "cell": {"a": 4.87}, "sites": [["Ho", "4a", 0, 0, 0], ["N", "4b", 0.5, 0.5, 0.5]]}}, "measured": ["Measured at an unlisted temperature: a = 4.870 Å (Child et al., Physical Review 131, 922, 1963; COD 1537714). The relaxed volume is 1.3% smaller."], "notes_on_the_results": {"notes": ["Relaxed HoN: space group Fm-3m, 2 atoms in the primitive cell, 14.25 Å³ per atom, 10.42 g/cm³", "Neighbours: Ho has 6 N at 2.42 Å and 12 Ho at 3.43 Å [HoN₆ octahedron]. N has 6 Ho at 2.42 Å.", "Formation energy: −1.938 eV per atom, from hcp Ho (space group P6_3/mmc) and N₂ molecules.", "Magnetism: no moments. No lower state came from starting with parallel spins. Ho's 4f moment is left out, since its 4f electrons are held in the core.", "Band gap (rev-vdW-DF2): none, or under 0.05 eV, as the valence and conduction bands touch or nearly do. They are at most 0.04 eV apart, and the search goes no further. The density of states at the Fermi level, averaged over about 0.1 eV, is under 0.02 per eV per atom."]}, "run_times": {"this_calculation": ["VASP, rev-vdW-DF2 single point, 3 runs (2 atoms, light settings): from 10 s (11×11×11 k-mesh) to 18 s (11×11×11 k-mesh, spin-polarised) on 16 vCPUs (Intel Xeon), summing to 39 s.", "The learned potential PET-OMat, finite-difference Hessian to precondition DFT's relaxation, 2 runs (2 atoms): 7 to 8 s each on 4 vCPUs (AMD EPYC).", "VASP, rev-vdW-DF2 relaxation, 2 runs (2 atoms, 3 steps): 31 s (12×12×12 k-mesh) and 39 s (16×16×16 k-mesh) on 16 vCPUs.", "VASP, rev-vdW-DF2 single point with band energies (2 atoms, 12×12×12 k-mesh, bands at 543 k-points): 34 s on 16 vCPUs (Intel Xeon).", "Together these used 39 vCPU-minutes."]}}